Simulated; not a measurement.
{"formula": "BiFe2GaO6", "space_group": "C2/c", "property": "magnetic ordering temperature, exchange couplings and magnons", "method": {"name": "r²SCAN linear response, with a classical Monte Carlo", "program": "The DFT code and UppASD 6.0.2"}, "notes": ["The spins are turned slightly, with all the electrons free to relax, and the energy is mapped on E = −Σ J e·e over pairs of unit vectors, so a positive J favours parallel spins.", "The magnons are from linear spin-wave theory without anisotropy.", "The response leaves out the U with which the crystal was relaxed.", "The Curie–Weiss temperature is much rougher than an ordering temperature, and can have the wrong sign where couplings compete.", "A coupling's neighbours are the number of such pairs that an atom of its first site has, on average.", "With the same couplings, quantum spins S would have mean-field and Curie–Weiss temperatures (S + 1)/S times as large as these classical ones.", "An element's sites are numbered as they come in the structure.", "The values leave out spin–orbit coupling.", "The remaining notes are on the crystal's structure and ground state.", "In our tests on oxides, the gap in r²SCAN with a U missed measured ones by 0.5 eV on average, and was about as often too wide as too narrow.", "With spin–orbit coupling a gap in r²SCAN+U is usually too narrow, so it needn't be nearer the real one than the gap without.", "r²SCAN+U can choose the wrong magnetic order, or give one to a crystal that really has none."], "caution": "Some of these results are doubtful; see the notes after them.", "values": {"neel_temperature_K": null, "mean_field_temperature_K": 704, "curie_weiss_temperature_K": -703, "model_keeps_the_order": true, "magnon_bandwidth_meV": 78, "fastest_magnon_speed_km_per_s": 35, "slowest_magnon_speed_km_per_s": 6.6, "mean_spins_with_what_they_induce_μB": {"Fe": 4.8}, "chief_couplings": [{"pair": "Fe–Fe", "distance_Å": 2.93, "neighbours": 1, "spins": "parallel", "J_meV": 0.6}, {"pair": "Fe–Fe", "distance_Å": 2.98, "neighbours": 1, "spins": "opposed", "J_meV": -12.2}, {"pair": "Fe–Fe", "distance_Å": 3.54, "neighbours": 2, "spins": "opposed", "J_meV": -81.4}, {"pair": "Fe–Fe", "distance_Å": 5.64, "neighbours": 2, "spins": "opposed", "J_meV": -2.0}]}, "structure": {"cell": {"a": 9.074, "b": 10.951, "c": 6.173, "beta": 116.18}, "sites": [["Bi", "4e", 0, 0.1012, 0.25], ["Fe", "8f", 0.1311, 0.4211, 0.1665], ["Ga", "4e", 0, 0.804, 0.25], ["O", "8f", 0.1005, 0.2566, 0.0542], ["O", "8f", 0.1236, 0.4449, 0.4671], ["O", "8f", 0.1234, 0.0743, 0.6819]], "relaxed_in": "r²SCAN+U (U = 2.5 eV on Fe)", "starting_structure": "a calculated one from the Alexandria database"}, "ground_state": {"method": "r²SCAN+U", "program": "dft", "energy_above_hull_meV_per_atom": 119, "magnetic_order": "antiferromagnetic"}, "notes_on_the_results": {"notes": ["In this calculation it is an insulator. The moment on O1 (0.17 μB) counts as induced, and not as a spin. Induced moments are by Hirshfeld's partitioning.", "All of one atom's couplings add up to: Fe +182 meV. In such a sum each counts as positive where it favours this order. The model fades them out between 7 and 14 Å, and each sum is of the faded ones, though the chief couplings are given whole. In the model, parallel spins lie 182 meV per spin above this order, with the structure held.", "In the model this order is stable against every small turn, so no spiral, canting or other order lies lower.", "In a classical Monte Carlo (UppASD) it orders at 199 K, against 704 K in mean field. Its couplings of over a twentieth of the strongest join the spins only into chains. The Monte Carlo's figure then rests on what little holds the order together, and on the shape of the sample that was simulated, so it isn't given as a value. Whether and where the real crystal orders would also depend on quantum fluctuations and on the anisotropy, which is left out.", "The response is on a k-mesh of 75 points, with a smearing of 0.05 eV.", "For Cr, Mn, Fe and Ni, r²SCAN's couplings are usually too strong (judging by Alaei et al., arXiv:2504.15764). Classical spins order too low, which partly hides that in the temperature."]}, "run_times": {"this_property": ["r²SCAN single point (20 atoms, 60 k-points, spin-polarised, light settings): 11 s on 16 vCPUs (AMD EPYC).", "r²SCAN single point with exchange couplings (20 atoms, 75 k-points, spin-polarised): 20 min on 16 vCPUs (Intel Xeon).", "UppASD, classical Heisenberg Monte Carlo temperature scan with the model's ground state and spin waves (4 spins and 330 couplings per cell, supercells of some thousands of spins): 1.9 min on 2 vCPUs (AMD EPYC).", "Together these used 5.4 vCPU-hours."]}}